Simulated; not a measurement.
{"formula": "LiAlSi2O6", "space_group": "C2/c", "property": "relaxed structure and ground state", "method": {"name": "B3LYP", "program": "dft", "in_general": "The crystal is relaxed with density functional theory in a plane-wave PAW code, using B3LYP, a hybrid functional that was fitted to molecules, with a fifth of exact exchange, with spin. DFT starts from a learned potential's guess (PET-MAD or PET-OMat) where that lies near the starting structure, and from the starting structure too where the guess goes far. A few collinear magnetic orders are tried wherever a moment survives, and the relaxation keeps the starting symmetry unless such an order lowers it. All this is at 0 K, for perfectly ordered crystals, without zero-point energy, spin–orbit coupling, a Hubbard U or long-range dispersion forces. Here r²SCAN relaxes each crystal first and searches its magnetic orders. B3LYP then relaxes it again on a coarser k-mesh, and its energy is corrected to the usual mesh by the change that r²SCAN shows between the two. In HSE06, where we tested it, that leaves an error of about 2 meV per atom in an insulator, and up to 20 in a metal. Where both functionals give a crystal no moments and a gap of over 0.15 eV, and r²SCAN shows that the coarser mesh displaces its structure, that is corrected in the same way."}, "values": {"volume_Å3_per_atom": 9.94, "density_g_per_cm3": 3.11, "formation_energy_eV_per_atom": -3.038, "band_gap_eV": 7.78, "least_direct_gap_eV": 7.9, "magnetic_order": "none"}, "structure": {"cell": {"a": 9.596, "b": 8.445, "c": 5.252, "beta": 110.89}, "sites": [["Li", "4e", 0, 0.234, 0.25], ["Al", "4e", 0, 0.5962, 0.25], ["Si", "8f", 0.2062, 0.0928, 0.7389], ["O", "8f", 0.1102, 0.4175, 0.141], ["O", "8f", 0.1327, 0.2642, 0.6989], ["O", "8f", 0.1465, 0.0183, 0.4322]], "relaxed_in": "B3LYP", "starting_structure": "a measured one from the Crystallography Open Database", "before_relaxation": {"space_group": "C2/c", "cell": {"a": 9.462, "b": 8.392, "c": 5.221, "beta": 110.18}, "sites": [["Li", "4e", 0, 0.2253, 0.25], ["Al", "4e", 0, 0.5933, 0.25], ["Si", "8f", 0.2059, 0.0935, 0.7441], ["O", "8f", 0.1097, 0.4177, 0.1406], ["O", "8f", 0.1353, 0.2671, 0.6995], ["O", "8f", 0.1434, 0.0133, 0.4417]]}}, "measured": ["Measured at 293 K: a = 9.462 Å, b = 8.392 Å, c = 5.221 Å and β = 110.18° (Acta Crystallographica B, 1999; COD 2003129). The relaxed volume is 2.2% larger. In the measured cell, the relaxed fractional coordinates put every atom within 0.08 Å of its measured place."], "notes_on_the_results": {"notes": ["Relaxed LiAlSi₂O₆: space group C2/c, 20 atoms in the primitive cell, 9.94 Å³ per atom, 3.11 g/cm³", "Neighbours: Li has 6 O (2 at 2.07, 2 at 2.26 and 2 at 2.29 Å). Al has 6 O (2 at 1.82, 2 at 1.95 and 2 at 2.04 Å) [AlO₆ octahedron, uneven bonds, angles 79 to 100°]. Si has 4 O (1 at 1.59, 2 at 1.63 and 1 at 1.65 Å) [SiO₄ tetrahedron, angles 104 to 117°]. O1 has 1 Si at 1.65 Å, 2 Al at 1.95 and 2.04 Å and 1 Li at 2.07 Å. O2 has 1 Si at 1.59 Å, 1 Al at 1.82 Å (Si–O–Al 150°) and 1 Li at 2.26 Å. O3 has 2 Si at 1.63 Å (139° apart) and 1 Li at 2.29 Å. The shortest Li–Si distance is 2.88 Å, Li–Al 2.99 Å, Si–Si 3.06 Å, Al–Al 3.09 Å and Al–Si 3.12 Å.", "Formation energy: −3.038 eV per atom, from bcc Li (space group Im-3m), fcc Al (space group Fm-3m), Si (space group Fd-3m) and O₂ molecules.", "Magnetism: no moments.", "r²SCAN had relaxed the crystal to 9.74 Å³ per atom.", "Band gap (B3LYP): 7.78 eV, indirect, from the zone-boundary point k = (1, 0, 0) to Γ. The least direct gap is 7.90 eV, at Γ. On this structure r²SCAN's gap is 6.30 eV, and its least direct gap is 6.41 eV. Here k is in the reciprocal axes of the conventional cell."]}, "run_times": {"this_calculation": ["r²SCAN single point, 2 runs (20 atoms): 4 s (18 k-points) and 24 s (48 k-points, spin-polarised) on 4 vCPUs (Intel Xeon).", "r²SCAN single point, 2 runs (20 atoms): 4 s (224 k-points) and 9 s (196 k-points) on 16 vCPUs (AMD EPYC).", "r²SCAN relaxation (20 atoms, 48 k-points, 6 steps): 10 s on 16 vCPUs (AMD EPYC).", "B3LYP relaxation (20 atoms, 18 k-points, 8 steps): 2.4 min on 16 vCPUs (Intel Xeon).", "r²SCAN single point with band energies (20 atoms, 48 k-points, bands at 106 k-points): 5 s on 16 vCPUs (AMD EPYC).", "r²SCAN single point with band energies (20 atoms, 48 k-points, bands at 10 k-points): 9 s on 4 vCPUs (Intel Xeon).", "B3LYP single point with band energies (20 atoms, 30 k-points, bands at 1 k-point): 24 s on 16 vCPUs (AMD EPYC).", "Together these used 54 vCPU-minutes."]}}